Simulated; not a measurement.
{"material": "A free film of anatase (I4₁/amd) TiO2 with (001) faces, 6 layers of cations thick, at +2% biaxial strain, bare", "series": ["A free film of anatase (I4₁/amd) TiO2 with (001) faces, 6 layers of cations thick, bare. What changes is the strain."], "method": "Plane-wave PAW DFT in VASP 6.6.1, with static nuclei and a 600 eV cutoff, on a neutral periodic film of Ti6O12 with 14 Å of vacuum and a dipole correction. It was cut from the crystal's r²SCAN+rVV10 structure (indexed on a cell of 3.775, 3.775 and 9.530 Å at 90.0°, 90.0° and 90.0°), with a face of 3.850 × 3.850 Å at 90.0°. Energies are on a 2×3 k-mesh that is shifted off Γ. Levels are on a 4×4 one with Γ, which can miss a band's edge, and so are HSE06's energies, as differences from r²SCAN+rVV10's. One-shot HSE06 is HSE06's energy and levels on r²SCAN+rVV10's orbitals, without self-consistency. There is no vibrational energy, substrate or electrode. The learned potential PET-MAD, with an electrostatic term of ours, relaxed 134 arrangements of a face on 1 cut between the layers of cations, with the inside held, and then 10 whole films. With its steps, r²SCAN+rVV10 relaxed 1 structure. No larger cell was searched, and no other phase unless the film fell into it. Every atom was free, with no symmetry. The other functionals' values are single points on that structure and on its crystal's. By our own marks, a film keeps its phase if at most a twentieth of its middle layers' bonds break, as few are new, and as vectors they lie within 0.35 Å of the crystal's on average. A bond that moves by over 1.2 Å counts as broken.", "known_errors": ["r²SCAN+rVV10's bare surface energies, as means over Wulff shapes, against 17 measured on oxides, nearly all by calorimetry on powders: 28% off on average (our mark is 25%), and 7 are too large in size; the changes between them are 79% off (mark 50%), and 37 of 49 go the right way. This missed our marks. The measurements disagree too: monoclinic ZrO2 has 3.45 J/m² by its heat of solution (Radha et al., 2009), and 1.93 by that of adsorbing water (Drazin and Castro, 2015).", "r²SCAN+rVV10's shifts of the outer atoms, against 18 from diffraction on TiO2, Al2O3, MgO and ZnO: 64% off on average (our mark is 40%), and 12 are too large in size; 16 of 18 have the right sign. This missed our marks.", "The crystals' ionisation energies in HSE06, one-shot or self-consistent, against 9 from photoemission on oxides and GaN: 7% off on average (our mark is 10%), and 3 are too large in size; the changes between them are 71% off (mark 50%), and 24 of 27 go the right way. This missed our marks.", "A search with twice the effort, from another seed, found a lower form, by over 0.02 J/m², in 0 of 40 bare films that keep their phase. The largest gain was 0.00 J/m², or 0% of their mean surface energy.", "The records give the forms so found, but a film with no such start may have missed as much.", "In PBEsol, Quantum ESPRESSO's energies for each area differ from VASP's by 1.1% on average, in 82 of our bare films.", "On average over the 83 of our bare TiO2 films that had both, one-shot HSE06 differs from self-consistent HSE06 by 1.2% in the energy for each area, -0.04 eV (-0.4%) in the ionisation energy and +0.40 eV (+10.1%) in the gap.", "All these functionals put the anatase, brookite and α-PbO₂-type crystals under rutile, but calorimetry has the first two 27 and 7 meV per cation over it (Ranade et al., 2002), so comparisons of TiO2's phases are biased against rutile."], "thickness_at_the_crystal's_density_nm": 1.39, "r²SCAN+rVV10_phase": "Of the 18 bonds that its middle has as cut, it has broken 0, and it has made 0 new. As vectors they lie 0.02 Å from the crystal's. The coordination there is 6.0. So it keeps its phase.", "energies": {"about": "The film's energy over that of its crystal under the same strain, for the area of its two faces, so it's their mean.", "surface_energy_J_per_m2": {"r²SCAN+rVV10": 1.398, "r²SCAN": 1.216, "PBEsol": 1.137, "LDA": 1.362, "one-shot HSE06": 1.112, "HSE06": 1.124, "spread_as_percent_of_the_main_value": 20}, "the_compound's_usual_phase": "rutile (P4₂/mnm)", "the_film's_energy_over_that_phase's_crystal_meV_per_cation": {"r²SCAN+rVV10": 453.3, "r²SCAN": 356.9, "PBEsol": 314.7, "LDA": 432.4, "one-shot HSE06": 290.9, "HSE06": 293.7}, "its_own_crystal's_part_of_that_meV_per_cation": {"r²SCAN+rVV10": 22.2, "r²SCAN": -18.2, "PBEsol": -36.1, "LDA": 12.4, "one-shot HSE06": -51.9, "HSE06": -53.1}}, "r²SCAN+rVV10_stress": {"about": "The film's stress beyond its crystal's, as the mean of its two faces. It's positive where a face would shrink, and x is along the cell's first axis.", "surface_stress_N_per_m": {"xx": -1.38, "yy": 5.15, "xy": -0.01}, "the_crystal's_own_GPa": {"xx": 6.21, "yy": 6.24, "xy": 0.03}}, "levels_eV": {"the_top's_vacuum_over_the_bottom's": {"r²SCAN+rVV10": 0.0, "r²SCAN": 0.0, "PBEsol": 0.0, "LDA": 0.0, "HSE06": 0.0}, "about_the_edges": "Against the vacuum beside each face. The film's own edges are its last filled and first empty levels, wherever in the film they lie. The crystal's edges are those of the bulk, placed by the mean potential at the middle layers' cations, so they leave out surface states and confinement.", "the_film's_own_edges": {"r²SCAN+rVV10": {"top": {"ionisation_energy": 6.66, "electron_affinity": 4.61}, "bottom": {"ionisation_energy": 6.66, "electron_affinity": 4.61}, "gap": 2.05}, "one-shot HSE06": {"top": {"ionisation_energy": 7.35, "electron_affinity": 3.78}, "bottom": {"ionisation_energy": 7.35, "electron_affinity": 3.78}, "gap": 3.58}, "HSE06": {"top": {"ionisation_energy": 7.34, "electron_affinity": 4.17}, "bottom": {"ionisation_energy": 7.34, "electron_affinity": 4.17}, "gap": 3.17}}, "the_crystal's_edges": {"r²SCAN+rVV10": {"top": {"ionisation_energy": 7.07, "electron_affinity": 4.72}, "bottom": {"ionisation_energy": 7.07, "electron_affinity": 4.72}, "gap": 2.35}, "one-shot HSE06": {"top": {"ionisation_energy": 7.76, "electron_affinity": 3.9}, "bottom": {"ionisation_energy": 7.76, "electron_affinity": 3.9}, "gap": 3.86}, "HSE06": {"top": {"ionisation_energy": 7.76, "electron_affinity": 4.29}, "bottom": {"ionisation_energy": 7.76, "electron_affinity": 4.29}, "gap": 3.47}}}, "r²SCAN+rVV10_structure": {"about": "Coordinations are Hoppe's effective ones, with their weighted bond lengths. An anion's charge is Bader's, with its hydrogens'. A face's anions are those down to 1.2 Å under its outer layer of cations.", "space_group_within_0.05_A": "Pma2", "its_cut_leaves_two_like_faces": true, "the_crystal": {"coordination": 6.0, "bond_A": 1.959, "bader_charge_e": 2.36, "anions": ["4 O on 3 cations at 1.96 Å, -1.18 e"]}, "layers_of_cations_from_the_top": {"coordination": [3.9, 6.0, 6.0, 6.0, 6.0, 3.9], "bond_A": [1.871, 1.956, 1.959, 1.959, 1.956, 1.871], "bader_charge_e": [2.26, 2.36, 2.36, 2.36, 2.36, 2.26]}, "spacings_between_them_A": [2.251, 2.331, 2.319, 2.331, 2.251], "their_changes_from_the_crystal's_percent": [-2.9, 0.5, 0.0, 0.5, -2.9], "each_face's_anions_and_any_foreign_ones_inside": {"top": ["1 O on 2 cations at 1.99 Å, -1.08 e", "1 O on 3 cations at 1.96 Å, -1.19 e"], "bottom": ["1 O on 2 cations at 1.99 Å, -1.08 e", "1 O on 3 cations at 1.96 Å, -1.19 e"]}, "cell_A": [[3.85, 0.0, 0.0], [0.0, 3.85, 0.0], [0.0, 0.0, 26.5]], "fractional_positions": {"O": "0.5051 0.5411 0.7361; 0.0050 0.0304 0.7049; 0.5049 0.9741 0.6449; 0.0045 0.4947 0.6177; 0.0048 0.9976 0.5574; 0.5045 0.4976 0.5303; 0.0045 0.4969 0.4697; 0.5047 0.9967 0.4425; 0.5041 0.4937 0.3823; 0.0045 0.9730 0.3551; 0.5046 0.0287 0.2951; 0.0046 0.5392 0.2639", "Ti": "0.5050 0.9696 0.7167; 0.0056 0.0083 0.6317; 0.0042 0.4978 0.5437; 0.5044 0.4970 0.4562; 0.5051 0.0074 0.3683; 0.0046 0.9677 0.2833"}}, "run_times": ["a crystal's r²SCAN+rVV10 relaxation in VASP, with steps from PET-MAD, 3 runs (6 atoms): 218 to 370 s each on 8 vCPUs (AMD EPYC, Intel Xeon).", "a search of the faces with the learned potential PET-MAD, 2 runs (18 atoms): 115 to 118 s each on 16 vCPUs (AMD EPYC, Intel Xeon).", "a film's r²SCAN+rVV10 relaxation in VASP, with steps from PET-MAD (18 atoms): 681 s on 8 vCPUs (AMD EPYC).", "a film's single points in VASP, in r²SCAN+rVV10, r²SCAN, PBEsol and the LDA, with Bader's charges by critic2 (18 atoms): 461 s on 8 vCPUs (AMD EPYC).", "a film's one-shot HSE06 single point in VASP, after one in r²SCAN+rVV10 (18 atoms): 288 s on 16 vCPUs (AMD EPYC).", "a film's HSE06 single point in VASP, after one in r²SCAN+rVV10 (18 atoms): 2,877 s on 32 vCPUs (AMD EPYC).", "a crystal's single points in VASP, in r²SCAN+rVV10, r²SCAN, PBEsol and the LDA, with Bader's charges by critic2, 4 runs (6 atoms): 78 to 302 s each on 8 vCPUs (AMD EPYC).", "a crystal's one-shot HSE06 single point in VASP, after one in r²SCAN+rVV10, 4 runs (6 atoms): 122 to 351 s each on 8 vCPUs (AMD EPYC).", "a crystal's HSE06 single point in VASP, after one in r²SCAN+rVV10, 3 runs (6 atoms): 1,172 to 1,873 s each on 16 vCPUs (AMD EPYC).", "a crystal's HSE06 single point in VASP, after one in r²SCAN+rVV10 (6 atoms): 2,179 s on 32 vCPUs (AMD EPYC)."]}